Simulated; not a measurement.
{"film": "amorphous InGaZnO₄ of low density (4.75 g/cm³)", "defect": "none", "method": "Plane-wave PAW DFT in VASP 6.6.1, with the potentials In_d, Ga_d_GW, Zn, O and H, at 450 eV, in a periodic amorphous cell of about 72 metal atoms, made self-consistent at the one k-point (¼, ¼, ¼). Each run begins with a rough one in PBEsol, which in a charged cell gives a BRMIX warning, as it starts from neutral atoms. Every run is a single point at a structure that r²SCAN relaxed in our DFT code, in a cell that a learned potential had quenched. r²SCAN and LAK are meta-GGAs, and HSE06 is a screened hybrid. A shift is a core electron's binding energy, as XPS sees it, less its element's mean in the perfect cell. An initial-state shift has no hole, and is that of the depth of r²SCAN's 1s level, for the metals too. A shift with the hole comes from the cost in total energy of taking an electron from one atom's O 1s, In 3d, Ga 2p or Zn 2p shell and out of the cell, while the valence electrons relax, without spin, and the atoms and the other core electrons are held. That cost less the 1s level's depth is set against its mean over eight O, or two atoms of that metal, drawn at random from the perfect cell, and the difference is added to the initial-state shift. So a cell's drawn atoms of one element have the same mean shift in every method, and the methods' agreement on the metals is partly by construction. The crystals were relaxed in r²SCAN in VASP, and then run likewise. In, Ga and Zn count as bonded to O within 2.65, 2.35 and 2.5 Å, and to H within 2.45, 2.2 and 2.25, and H to O within 1.3.", "film's_making": "The film is modelled by 8 cubic, periodic and stoichiometric cells of 168 atoms, with no surface and no hydrogen of their own. A learned potential cooled each from a melt, at 10 K/ps from 1,900 to 700 K, in a swollen box that it then released, which left it less dense, with wider voids. r²SCAN relaxed the cells to zero pressure, though a cube keeps a shear stress of about 1 GPa, and aged them: it put a vacancy (neutral, and +2) or a proton at each O, or a hydride beside each metal atom, relaxed, undid that and relaxed again, and kept any form that was over 0.04 eV lower with no O–O or metal–metal bond. A wider search can still find lower ones. A sputtered or ALD film isn't made so, and its structure may differ.", "known_errors": "An initial-state shift can have the wrong sign beside a defect: in our first 450 or so defects, r²SCAN's hole added 0.4 to 1.0 eV at a hydroxyl, and took 0.3 to 1.0 eV from a metal with trapped electrons, 0.2 ± 0.1 from a hydride's metal and 0.1 ± 0.2 from an O beside a vacancy. Beside a charged defect that was alone, with no free carriers, the shifts would be roughly 0.2 eV higher for each positive charge and lower for each negative one, which can be 100% of them, and that isn't added. The few drawn atoms leave the zero of the shifts with a hole unsure by about 0.04 eV, or 8% of a shift of 0.5 eV. In five defects' cells, a cutoff of 600 eV or four k-points moved r²SCAN's shifts by at most 0.01 eV, or 2% of their mean size. Between gases, such shifts were within about 5% of those of PySCF with all electrons, though each metal had only two or three gases. No larger cell was tried, and no second code has repeated a film.", "lab_check": "Against hydroxyls' measured O 1s shifts in eight crystalline hydroxides and oxyhydroxides, r²SCAN's were 14% (0.16 eV) off on average, mostly too small, which passes our bar of 25%. LAK's and HSE06's were 12% off. In amorphous InGaZnO₄, ZnGa₂O₄ and ZnAl₂O₄, seven separations of O 1s from a metal's line, less the same in that metal's own oxide, were 92% (0.23 eV) off in r²SCAN, which misses that bar, though the sources themselves scatter by 0.1 to 0.3 eV. The shifts of metal–metal bonds in GaSe and InSe had the right sign and were 33% too small, but are too few for a test. No shift at a vacancy or a hydride was checked.", "series": "XPS shifts: perfect cells of amorphous InGaZnO₄ of low density (4.75 g/cm³)", "cell": {"name": "cell 3", "atoms": "In24 Ga24 Zn24 O96", "side_Å": 13.65, "film's_density_g/cm³": 4.75}, "atoms": [{"line": "In 3d of atom 1", "neighbours": "O at 2.03, 2.04, 2.07 and 2.25 Å; nearest metal Ga at 3.25 Å", "initial-state_shift_in_r²SCAN_eV": 0.42, "shift_with_the_hole_eV": {"r²SCAN": 0.4, "LAK": 0.4, "HSE06": 0.43}}, {"line": "In 3d of atom 14", "neighbours": "O at 2.09, 2.10, 2.12, 2.13 and 2.13 Å; nearest metal Ga at 3.19 Å", "initial-state_shift_in_r²SCAN_eV": -0.37, "shift_with_the_hole_eV": {"r²SCAN": -0.35, "LAK": -0.35, "HSE06": -0.38}}, {"line": "Ga 2p of atom 32", "neighbours": "O at 1.83, 1.86, 1.86 and 1.93 Å; nearest metal In at 2.99 Å", "initial-state_shift_in_r²SCAN_eV": -0.01, "shift_with_the_hole_eV": {"r²SCAN": -0.05, "LAK": -0.03, "HSE06": -0.05}}, {"line": "Ga 2p of atom 46", "neighbours": "O at 1.82, 1.83, 1.83 and 1.84 Å; nearest metal Zn at 2.73 Å", "initial-state_shift_in_r²SCAN_eV": -0.37, "shift_with_the_hole_eV": {"r²SCAN": -0.33, "LAK": -0.35, "HSE06": -0.33}}, {"line": "Zn 2p of atom 61", "neighbours": "O at 1.87, 1.94, 2.00 and 2.11 Å; nearest metal Ga at 2.88 Å", "initial-state_shift_in_r²SCAN_eV": 0.01, "shift_with_the_hole_eV": {"r²SCAN": -0.03, "LAK": -0.04, "HSE06": -0.02}}, {"line": "Zn 2p of atom 67", "neighbours": "O at 1.95, 1.97, 1.98 and 2.03 Å; nearest metal Zn at 3.04 Å", "initial-state_shift_in_r²SCAN_eV": -0.08, "shift_with_the_hole_eV": {"r²SCAN": -0.04, "LAK": -0.03, "HSE06": -0.04}}, {"line": "O 1s of atom 79", "neighbours_(and_how_many_O_each_metal_has)": "Ga at 1.84 Å (4 O), Zn at 2.02 Å (4 O), In at 2.09 Å (6 O)", "initial-state_shift_in_r²SCAN_eV": -0.16, "shift_with_the_hole_eV": {"r²SCAN": -0.2, "LAK": -0.2, "HSE06": -0.19}}, {"line": "O 1s of atom 81", "neighbours_(and_how_many_O_each_metal_has)": "Ga at 1.84 Å (4 O), Ga at 1.88 Å (4 O), In at 2.25 Å (4 O)", "initial-state_shift_in_r²SCAN_eV": 0.55, "shift_with_the_hole_eV": {"r²SCAN": 0.62, "LAK": 0.66, "HSE06": 0.67}}, {"line": "O 1s of atom 84", "neighbours_(and_how_many_O_each_metal_has)": "Ga at 1.86 Å (4 O), Ga at 1.86 Å (4 O), Zn at 2.03 Å (4 O)", "initial-state_shift_in_r²SCAN_eV": 0.02, "shift_with_the_hole_eV": {"r²SCAN": 0.2, "LAK": 0.2, "HSE06": 0.2}}, {"line": "O 1s of atom 104", "neighbours_(and_how_many_O_each_metal_has)": "Zn at 1.87 Å (4 O), Zn at 1.99 Å (4 O), Zn at 2.06 Å (5 O), In at 2.24 Å (5 O)", "initial-state_shift_in_r²SCAN_eV": -0.22, "shift_with_the_hole_eV": {"r²SCAN": -0.32, "LAK": -0.35, "HSE06": -0.34}}, {"line": "O 1s of atom 131", "neighbours_(and_how_many_O_each_metal_has)": "Zn at 2.08 Å (4 O), In at 2.18 Å (6 O), In at 2.19 Å (5 O), In at 2.27 Å (5 O)", "initial-state_shift_in_r²SCAN_eV": 0.34, "shift_with_the_hole_eV": {"r²SCAN": 0.03, "LAK": 0.02, "HSE06": 0.04}}, {"line": "O 1s of atom 138", "neighbours_(and_how_many_O_each_metal_has)": "Ga at 1.82 Å (4 O), Zn at 1.92 Å (4 O), In at 2.05 Å (5 O)", "initial-state_shift_in_r²SCAN_eV": -0.14, "shift_with_the_hole_eV": {"r²SCAN": 0.0, "LAK": -0.01, "HSE06": 0.0}}, {"line": "O 1s of atom 143", "neighbours_(and_how_many_O_each_metal_has)": "Ga at 1.77 Å (4 O), Zn at 2.03 Å (4 O), In at 2.14 Å (5 O)", "initial-state_shift_in_r²SCAN_eV": -0.14, "shift_with_the_hole_eV": {"r²SCAN": -0.08, "LAK": -0.06, "HSE06": -0.08}}, {"line": "O 1s of atom 159", "neighbours_(and_how_many_O_each_metal_has)": "Zn at 1.84 Å (3 O), Zn at 1.90 Å (4 O), In at 2.07 Å (6 O)", "initial-state_shift_in_r²SCAN_eV": -0.28, "shift_with_the_hole_eV": {"r²SCAN": -0.27, "LAK": -0.29, "HSE06": -0.3}}], "initial-state_shifts_of_all_its_atoms_in_r²SCAN_eV": {"In": {"atoms": 24, "standard_deviation": 0.23, "least": -0.42, "most": 0.48, "mean_by_neighbours,_where_three_or_more_have_them": {"the 3 with 4 O": 0.07, "the 17 with 5 O": -0.03, "the 4 with 6 O": 0.06}}, "Ga": {"atoms": 24, "standard_deviation": 0.23, "least": -0.38, "most": 0.45, "mean_by_neighbours,_where_three_or_more_have_them": {"the 23 with 4 O": 0.01}}, "Zn": {"atoms": 24, "standard_deviation": 0.27, "least": -0.62, "most": 0.63, "mean_by_neighbours,_where_three_or_more_have_them": {"the 22 with 4 O": 0.01}}, "O": {"atoms": 96, "standard_deviation": 0.34, "least": -0.76, "most": 0.85, "mean_by_neighbours,_where_three_or_more_have_them": {"the 11 with Ga2Zn": 0.1, "the 4 with GaZn2": -0.3, "the 3 with GaZn3": 0.27, "the 9 with In2Ga": -0.02, "the 5 with In2GaZn": 0.29, "the 7 with In2Zn": -0.23, "the 4 with In2Zn2": -0.07, "the 5 with In3": -0.45, "the 3 with In3Zn": 0.02, "the 15 with InGa2": 0.19, "the 14 with InGaZn": -0.09, "the 3 with InGaZn2": 0.57, "the 4 with InZn2": -0.43, "the 4 with InZn3": -0.34}}}, "mean_binding_energy_of_O_1s_less_a_metal_line's,_less_the_same_in_its_crystalline_oxide_eV": {"In 3d, against In₂O₃": {"r²SCAN": 0.16, "LAK": 0.19, "HSE06": 0.09}, "Ga 2p, against β-Ga₂O₃": {"r²SCAN": -0.29, "LAK": -0.24, "HSE06": -0.29}, "Zn 2p, against ZnO": {"r²SCAN": -0.39, "LAK": -0.32, "HSE06": -0.36}}, "mean_seconds_for_one_hole_on_16_vCPUs,_with_the_last_two_starting_from_r²SCAN's_orbitals": {"the start in PBEsol": 297, "r²SCAN": 490, "LAK": 568, "HSE06": 2553}, "run_times": ["r²SCAN ground state, with core levels and field gradients, in VASP (168 atoms): 928 s on 16 vCPUs (Intel Xeon).", "single points with a core hole in r²SCAN, then LAK, then HSE06, in VASP, 14 runs (168 atoms): 2,658 to 6,280 s each on 16 vCPUs (AMD EPYC, Intel Xeon).", "LAK ground state, with core levels and field gradients, in VASP (168 atoms): 839 s on 16 vCPUs (Intel Xeon).", "HSE06 ground state, with core levels and field gradients, in VASP (168 atoms): 2,593 s on 16 vCPUs (AMD EPYC)."]}